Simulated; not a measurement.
{"formula": "In12GaBi3", "space_group": "P4/mmm", "property": "plasma frequency and Fermi velocity", "method": {"name": "r²SCAN", "program": "The DFT code and BoltzTraP2 26.3.1", "known_error": "In our tests on 28 metals, its plasma frequencies missed the measured ones by 13% in the median and were mostly too high, most of all in the magnets Fe and FeSn, at 1.7 and 2.6 times the measured."}, "notes": ["BoltzTraP2 interpolated the bands from 5928 irreducible k-points. The sums over the Fermi surface are at 300 K, without spin–orbit coupling. The plasma frequency is Drude's, unscreened. All electrons are taken to have one mean free path λ, which isn't calculated. Correlations that make electrons heavier are left out."], "values": {"plasma_frequency_eV": 6.4, "rms_fermi_velocity_1e5_m_per_s": 9.65, "resistivity_times_mean_free_path_1e-16_ohm_m2": 12.5, "lowest_plasma_frequency_eV": 6.26, "highest_plasma_frequency_eV": 6.67, "resistivity_times_mean_free_path_along_best_axis_1e-16_ohm_m2": 12.5, "resistivity_times_mean_free_path_along_worst_axis_1e-16_ohm_m2": 12.5}, "structure": {"cell": {"a": 4.973, "c": 17.691}, "sites": [["In", "1a", 0, 0, 0], ["In", "1b", 0, 0, 0.5], ["In", "2g", 0, 0, 0.2473], ["In", "4i", 0, 0.5, 0.1134], ["In", "4i", 0, 0.5, 0.3714], ["Ga", "1c", 0.5, 0.5, 0], ["Bi", "1d", 0.5, 0.5, 0.5], ["Bi", "2h", 0.5, 0.5, 0.2361]], "relaxed_in": "r²SCAN", "starting_structure": "a calculated one from the Alexandria database"}, "ground_state": {"method": "r²SCAN", "program": "dft", "energy_above_hull_meV_per_atom": 92, "magnetic_order": "none"}, "notes_on_the_results": {"notes": ["The plasma frequency is 6.26 eV in the ab plane and 6.67 along c, with a root mean square of 6.40. On their own k-mesh, these sums have 0.46 states per eV and atom at the Fermi level."]}, "run_times": {"this_property": ["r²SCAN single point with band energies, 17 runs (16 atoms, 128 k-points): from 12 s (bands at 30 k-points) to 2.4 min (bands at 1,482 k-points) on 16 vCPUs, summing to 20 min.", "BoltzTraP2, band interpolation and Boltzmann transport, 6 runs (16 atoms): from 4 s (8 bands, 30 irreducible k-points) to 38 s (9 bands, 2,210 irreducible k-points) on 4 vCPUs (Intel Xeon), summing to 84 s.", "BoltzTraP2, band interpolation and Boltzmann transport (16 atoms, 9 bands, 5,928 irreducible k-points): 3.0 min on 32 vCPUs (AMD EPYC).", "Together these used 7.0 vCPU-hours."]}}